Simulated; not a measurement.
{"material": "amorphous SiO₂/largely crystalline HfO₂ with an oxide layer of 75% La and 25% Ac", "family": "dipole layers between amorphous silica and largely crystalline hafnia", "design": {"dopant": "Ac", "codopant": "La", "share": 75}, "added_cations_1e14_per_cm2": {"Ac": 1.81, "La": 5.44}, "method": "Learned potentials made this structure. NEP89 quenched the two films, and PET-MAD relaxed them, and then, with every mass set to 25 u, melted the middle of the stack at 5000 K, held it at 3200 K for 4.5 ps, cooled it to 1400 K in 9 ps and then to 100 K, and relaxed it. r²SCAN at 500 eV (PAW, Γ point, dipole correction) then relaxed it for up to 12 steps, towards 0.12 eV/Å. Atoms tagged 0 stayed where the potentials put them, and those tagged 2 moved as one body. The undoped stacks' and crystalline oxides' values were calculated beforehand in the DFT code, with the same PAW files. A threshold shift is the vacuum step of a blank, which is the same stack with a layer of HfO₂, less this stack's.", "check_against_measurements": "This method missed its check: for six elements, differences between mean shifts were 0.32 V off, where 0.25 was allowed and predicting no change gives 0.44. That supports a large change's direction, and not its size. The other quantities are unchecked. No measured shift was compared for Ac.", "limits": "There is no silicon channel, gate metal or fixed charge, and the layer was put at the interface by hand. The potentials have no explicit long-range electrostatics. PET-MAD's energies favour large dipoles more than r²SCAN's do, so it probably exaggerates differences between layers. The slab's free faces can set its gap. The melt's height is fixed by an assumed volume for each oxide, which the added thickness mostly repeats.", "note": "This is one small glass. Its step scatters from glass to glass by 0.6 to 1.2 V, depending on the layer, so only the mean of many is a prediction. A state's shares are as the DFT code divides it among the atoms, and another division would give other shares.", "zero_of_the_shifts": "The blank only adds HfO₂ to HfO₂, which should shift nothing, yet its vacuum step lies 0.26 ± 0.05 V from that of the stack with no layer, for an unknown cause. So the zero of these shifts is unsure by about that much, and those from the blank were mostly more negative than the measured ones.", "threshold_shift_of_all_cells_V": {"mean": -0.598, "standard_error": 0.068, "cells": 128, "mean_from_the_stack_with_no_layer": -0.333}, "r2SCAN": {"vacuum_step_hafnia_less_silica_eV": -0.189, "slab_gap_eV": 4.003, "highest_filled_state_shares": {"Si": 0.0, "O": 0.96, "Hf": 0.04, "La": 0.0, "Ac": 0.0}, "lowest_empty_state_shares": {"Si": 0.07, "O": 0.54, "Hf": 0.03, "La": 0.27, "Ac": 0.09}, "threshold_shift_V": -1.833, "largest_force_left_eV_per_angstrom": 0.105, "dopants": {"Ac": {"effective_coordination_number": 5.26, "oxygen_bond_angstrom": 2.5, "share_of_its_oxygens_on_Si": 0.36, "share_of_its_oxygens_on_Hf": 0.73}, "La": {"effective_coordination_number": 5.62, "oxygen_bond_angstrom": 2.46, "share_of_its_oxygens_on_Si": 0.24, "share_of_its_oxygens_on_Hf": 0.79}}, "Si_O_Si_bridges": 44, "oxygens_on_one_Si": 8, "O_O_bonds": 0}, "structure_from_the_learned_potentials": {"cell_angstrom": [10.5, 10.5, 30.0], "elements": "Si O O Si O O Si O O O O O O O O O O O Si Si O Si O O O O Si Si O O Si O O Si Si O Si O Si Si O O O O Si Si O O O O O O O Si Si O O O Si Si Si O O Si O O O Si O O O Si O Hf Hf O Hf O O O Hf O O Hf O O O O O O Hf Hf Hf O O O O Hf O Hf Hf O O Hf Hf O O Hf O Hf Hf O Hf O Hf O Hf O O O O O Hf O O Hf O O O Hf O O O O O O O O O O O Hf O Hf O O La La O La O O Ac Ac O O O O La O O La O La", "tags": "11011001011100100110111101100100010001010000011110010010001101101000101011122212211221222112121122221112122112222112111122112212112121122122111211111111111111111111", "positions_angstrom": [[3.724, 9.345, 11.638], [3.486, 6.683, 9.945], [6.627, 9.704, 5.587], [10.174, 6.581, 16.144], [7.209, 5.942, 12.502], [6.718, 4.893, 7.781], [4.509, 2.993, 8.494], [5.849, 2.991, 9.441], [7.6, 8.615, 7.878], [0.256, 0.818, 12.511], [4.207, 5.468, 12.2], [6.719, 9.724, 10.318], [5.556, 5.339, 5.443], [1.045, 4.351, 6.104], [3.976, 9.76, 10.074], [8.348, 3.036, 8.444], [1.243, 9.675, 5.718], [7.528, 4.642, 10.386], [0.243, 4.856, 11.671], [0.204, 8.68, 6.494], [3.06, 7.92, 12.03], [6.539, 10.182, 11.902], [2.855, 0.037, 12.365], [0.066, 4.432, 13.239], [4.457, 6.346, 7.563], [9.348, 6.378, 14.682], [3.102, 6.37, 11.495], [7.862, 9.688, 6.664], [9.864, 2.401, 6.407], [10.295, 0.992, 9.293], [4.021, 10.445, 8.603], [7.293, 3.114, 5.996], [2.915, 6.08, 5.47], [0.596, 2.349, 9.812], [3.371, 5.82, 8.626], [4.822, 3.277, 6.914], [7.117, 3.914, 9.024], [9.168, 9.241, 10.011], [1.555, 5.878, 6.36], [8.013, 6.058, 11.122], [3.652, 4.265, 9.043], [3.831, 10.454, 5.483], [1.917, 5.953, 7.941], [3.85, 1.557, 8.693], [6.113, 4.17, 6.442], [1.477, 0.475, 11.593], [7.544, 7.22, 10.12], [10.455, 3.501, 10.794], [6.483, 1.291, 12.084], [1.891, 1.73, 6.336], [5.171, 9.845, 7.622], [1.86, 1.771, 10.652], [8.015, 0.734, 7.152], [0.844, 2.901, 6.84], [9.685, 4.76, 14.553], [9.223, 9.119, 5.986], [2.683, 10.059, 7.768], [0.941, 3.118, 8.454], [0.028, 9.853, 9.426], [7.724, 8.719, 9.528], [2.395, 0.167, 6.281], [1.668, 5.581, 11.493], [2.119, 7.839, 19.663], [8.362, 2.306, 6.973], [1.186, 9.72, 10.552], [4.749, 7.971, 5.564], [0.517, 7.113, 6.102], [4.431, 6.442, 5.949], [9.612, 5.953, 11.273], [0.293, 8.938, 8.101], [0.986, 7.448, 16.33], [5.069, 9.499, 6.023], [1.631, 9.868, 17.661], [8.757, 1.612, 19.373], [0.36, 0.814, 17.12], [3.726, 9.136, 22.737], [4.844, 7.387, 23.026], [6.209, 0.384, 24.498], [7.165, 8.375, 18.976], [3.725, 5.641, 22.738], [4.842, 0.386, 23.023], [7.897, 2.217, 17.523], [5.067, 6.365, 18.06], [7.507, 9.13, 24.127], [3.726, 2.138, 22.736], [0.29, 5.35, 18.664], [8.977, 5.633, 22.738], [6.253, 2.13, 22.54], [8.652, 0.38, 24.549], [7.641, 3.008, 20.18], [1.546, 4.071, 17.548], [2.259, 9.134, 24.131], [1.115, 2.222, 20.44], [3.402, 3.888, 24.55], [2.834, 5.589, 17.694], [9.834, 7.198, 20.789], [8.651, 3.879, 24.548], [4.841, 3.889, 23.024], [8.656, 7.382, 24.555], [7.504, 2.13, 24.124], [5.884, 2.2, 20.425], [4.216, 0.019, 16.517], [5.051, 1.653, 18.699], [2.256, 2.136, 24.126], [7.04, 6.751, 17.689], [0.96, 3.887, 24.5], [8.978, 9.13, 22.737], [3.072, 9.203, 20.626], [0.02, 4.865, 16.025], [10.096, 7.382, 23.029], [10.092, 3.882, 23.024], [1.007, 9.125, 22.546], [7.507, 5.631, 24.127], [10.245, 3.699, 20.923], [6.111, 9.209, 20.375], [3.408, 7.389, 24.557], [3.417, 0.752, 18.229], [7.814, 5.548, 19.053], [6.742, 8.344, 16.215], [4.852, 0.273, 21.019], [6.255, 9.128, 22.542], [6.214, 7.382, 24.5], [4.433, 5.151, 16.348], [2.328, 3.488, 19.391], [6.21, 3.885, 24.498], [2.256, 5.637, 24.13], [6.702, 1.37, 15.277], [1.003, 2.13, 22.542], [4.824, 3.822, 20.892], [6.974, 3.237, 16.067], [6.254, 5.632, 22.542], [2.332, 0.54, 20.06], [1.004, 5.63, 22.544], [2.171, 1.952, 17.087], [9.108, 7.117, 17.214], [3.402, 0.388, 24.548], [8.976, 2.129, 22.734], [2.789, 4.046, 15.748], [0.965, 7.381, 24.505], [0.961, 0.386, 24.499], [4.331, 9.406, 18.986], [9.446, 5.368, 20.079], [4.674, 7.728, 20.915], [10.092, 0.381, 23.024], [5.162, 9.374, 12.402], [7.606, 9.538, 12.948], [3.648, 5.594, 19.947], [3.165, 8.072, 17.012], [8.522, 3.654, 14.628], [5.804, 3.89, 12.196], [6.662, 5.394, 16.123], [10.272, 0.908, 15.336], [3.855, 2.001, 15.056], [8.754, 1.129, 13.631], [5.444, 3.638, 14.297], [5.123, 3.282, 16.805], [9.302, 10.414, 18.059], [10.115, 0.782, 20.72], [6.73, 10.464, 17.179], [0.073, 2.355, 18.533], [7.169, 0.4, 19.867], [10.353, 8.404, 18.895], [4.323, 6.88, 15.291], [6.326, 7.474, 14.208]]}, "structure_after_r2SCAN": {"cell_angstrom": [10.5, 10.5, 30.0], "elements": "Si O O Si O O Si O O O O O O O O O O O Si Si O Si O O O O Si Si O O Si O O Si Si O Si O Si Si O O O O Si Si O O O O O O O Si Si O O O Si Si Si O O Si O O O Si O O O Si O Hf Hf O Hf O O O Hf O O Hf O O O O O O Hf Hf Hf O O O O Hf O Hf Hf O O Hf Hf O O Hf O Hf Hf O Hf O Hf O Hf O O O O O Hf O O Hf O O O Hf O O O O O O O O O O O Hf O Hf O O La La O La O O Ac Ac O O O O La O O La O La", "tags": "11011001011100100110111101100100010001010000011110010010001101101000101011122212211221222112121122221112122112222112111122112212112121122122111211111111111111111111", "positions_angstrom": [[3.654, 9.317, 11.62], [3.447, 6.693, 9.937], [6.627, 9.704, 5.587], [10.076, 6.402, 16.115], [7.216, 5.88, 12.511], [6.718, 4.893, 7.781], [4.509, 2.993, 8.494], [5.855, 2.981, 9.422], [7.6, 8.615, 7.878], [0.16, 0.825, 12.4], [4.27, 5.505, 12.139], [6.663, 9.682, 10.286], [5.556, 5.339, 5.443], [1.045, 4.351, 6.104], [3.931, 9.754, 10.064], [8.348, 3.036, 8.444], [1.243, 9.675, 5.718], [7.533, 4.628, 10.381], [0.233, 4.822, 11.679], [0.204, 8.68, 6.494], [2.977, 7.902, 12.026], [6.488, 10.125, 11.881], [2.79, 0.009, 12.36], [0.018, 4.312, 13.212], [4.457, 6.346, 7.563], [9.329, 6.256, 14.613], [3.092, 6.352, 11.493], [7.862, 9.688, 6.664], [9.864, 2.401, 6.407], [10.292, 0.99, 9.274], [4.021, 10.445, 8.603], [7.293, 3.114, 5.996], [2.915, 6.08, 5.47], [0.589, 2.342, 9.81], [3.371, 5.82, 8.626], [4.822, 3.277, 6.914], [7.117, 3.914, 9.024], [9.14, 9.25, 9.992], [1.555, 5.878, 6.36], [8.015, 6.03, 11.136], [3.652, 4.265, 9.043], [3.831, 10.454, 5.483], [1.917, 5.953, 7.941], [3.85, 1.557, 8.693], [6.113, 4.17, 6.442], [1.428, 0.461, 11.567], [7.554, 7.197, 10.13], [10.442, 3.507, 10.75], [6.451, 1.233, 12.059], [1.891, 1.73, 6.336], [5.171, 9.845, 7.622], [1.859, 1.76, 10.642], [8.015, 0.734, 7.152], [0.844, 2.901, 6.84], [9.59, 4.628, 14.502], [9.223, 9.119, 5.986], [2.683, 10.059, 7.768], [0.941, 3.118, 8.454], [0.004, 9.852, 9.42], [7.702, 8.696, 9.532], [2.395, 0.167, 6.281], [1.678, 5.52, 11.529], [2.075, 7.671, 19.666], [8.362, 2.306, 6.973], [1.172, 9.703, 10.524], [4.749, 7.971, 5.564], [0.517, 7.113, 6.102], [4.431, 6.442, 5.949], [9.618, 5.939, 11.285], [0.293, 8.938, 8.101], [0.88, 7.256, 16.406], [5.069, 9.499, 6.023], [1.588, 9.698, 17.67], [8.715, 1.435, 19.337], [0.342, 0.642, 17.119], [3.698, 8.991, 22.719], [4.815, 7.242, 23.008], [6.18, 0.24, 24.481], [7.026, 8.308, 18.862], [3.696, 5.496, 22.72], [4.813, 0.241, 23.006], [7.824, 2.095, 17.485], [4.928, 6.284, 17.964], [7.478, 8.985, 24.109], [3.698, 1.993, 22.718], [0.1, 5.184, 18.624], [8.948, 5.488, 22.72], [6.224, 1.985, 22.522], [8.622, 0.235, 24.531], [7.628, 2.891, 20.125], [1.439, 3.918, 17.548], [2.23, 8.99, 24.113], [1.055, 2.089, 20.436], [3.374, 3.743, 24.532], [2.727, 5.423, 17.673], [9.746, 7.02, 20.735], [8.622, 3.734, 24.53], [4.812, 3.744, 23.006], [8.627, 7.237, 24.537], [7.475, 1.985, 24.107], [5.875, 2.063, 20.408], [4.145, -0.135, 16.532], [5.042, 1.473, 18.689], [2.227, 1.992, 24.108], [6.91, 6.652, 17.632], [0.931, 3.742, 24.482], [8.949, 8.985, 22.719], [2.992, 9.047, 20.637], [-0.118, 4.681, 15.998], [10.066, 7.237, 23.011], [10.062, 3.737, 23.007], [0.978, 8.98, 22.529], [7.478, 5.486, 24.109], [10.211, 3.57, 20.916], [6.037, 9.072, 20.348], [3.379, 7.244, 24.539], [3.373, 0.608, 18.255], [7.662, 5.497, 19.042], [6.583, 8.241, 16.156], [4.812, 0.135, 21.002], [6.226, 8.983, 22.525], [6.186, 7.237, 24.482], [4.292, 4.995, 16.257], [2.251, 3.368, 19.389], [6.181, 3.74, 24.48], [2.227, 5.492, 24.112], [6.53, 1.337, 15.239], [0.974, 1.985, 22.524], [4.789, 3.665, 20.871], [6.869, 3.141, 16.088], [6.225, 5.487, 22.524], [2.279, 0.399, 20.068], [0.975, 5.486, 22.526], [2.138, 1.795, 17.111], [8.957, 6.952, 17.117], [3.373, 0.243, 24.531], [8.947, 1.984, 22.716], [2.634, 3.886, 15.732], [0.936, 7.236, 24.487], [0.932, 0.242, 24.482], [4.249, 9.267, 18.994], [9.284, 5.188, 20.075], [4.621, 7.584, 20.903], [10.063, 0.236, 23.007], [5.095, 9.333, 12.365], [7.538, 9.438, 12.9], [3.611, 5.444, 19.901], [3.142, 7.935, 17.025], [8.382, 3.559, 14.527], [5.821, 3.811, 12.295], [6.558, 5.289, 16.07], [10.333, 0.768, 15.31], [3.745, 1.838, 15.057], [8.696, 1.009, 13.687], [5.196, 3.704, 14.326], [5.028, 3.175, 16.826], [9.252, 10.262, 18.017], [10.056, 0.656, 20.716], [6.616, 10.352, 17.166], [0.026, 2.194, 18.51], [7.134, 0.264, 19.874], [10.306, 8.146, 18.787], [4.171, 6.745, 15.219], [6.162, 7.355, 14.176]]}, "run_times": ["melt and quench of 2 cells with the learned potential PET-MAD, 64 runs (164 atoms): 1,995 to 6,386 s each on 4 vCPUs (AMD EPYC, Intel Xeon).", "r²SCAN relaxation, 128 runs (164 atoms): 280 to 3,078 s each on 16 vCPUs (AMD EPYC, Intel Xeon).", "HSE06 single point, 4 runs (164 atoms): 790 to 1,304 s each on 16 vCPUs (AMD EPYC, Intel Xeon)."]}